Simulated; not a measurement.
{"formula": "Bi6Ti3TeO18", "space_group": "P1", "property": "point defect", "of": {"defect": "Bi vacancy", "site": ["Bi", "1a", 0.2771, 0.4822, 0.6084]}, "method": {"name": "r²SCAN supercell at one k-point, searched from several starting structures in PBEsol, corrected for its size, and set against HSE06's band edges", "program": "VASP 6.6.1, with our DFT code for the band edges and the permittivity, and pydefect 0.10.1 for the correction"}, "notes": ["At a charge of −1 or above, the vacancy's holes can bond the anions around it in many ways. So further starting structures brought those anions together, or moved one towards the empty site. The most promising new structures, if any, were also relaxed in r²SCAN, and count where it finds them clearly lower. A still lower one isn't ruled out.", "Only the nearest neighbours are listed, so longer bonds may be left out. In such a compound of Bi and Ti, HSE06's gap may be too wide as well as too narrow, and the levels' depths err with it. The edges' error also passes into the formation energies of charged states, and of those with a shallow or localised carrier."], "caution": "Some of these results are doubtful; see the notes after them.", "structure": {"cell": {"a": 5.355, "b": 5.39, "c": 13.001, "alpha": 90.06, "beta": 101.88, "gamma": 90.17}, "sites": [["Bi", "1a", 0, 0, 0], ["Bi", "1a", 0.069, 0.4882, 0.2043], ["Bi", "1a", 0.2771, 0.4822, 0.6084], ["Bi", "1a", 0.4698, 0.5054, 0.0008], ["Bi", "1a", 0.6044, -0.0001, 0.2019], ["Bi", "1a", 0.7654, 0.0079, 0.6141], ["Ti", "1a", 0.1909, 0.0474, 0.4177], ["Ti", "1a", 0.3586, 0.0377, 0.7761], ["Ti", "1a", 0.8703, 0.5439, 0.7802], ["Te", "1a", 0.6909, 0.5577, 0.4242], ["O", "1a", 0.0495, 0.0741, 0.2794], ["O", "1a", 0.0679, 0.281, 0.7287], ["O", "1a", 0.1135, 0.7778, 0.7322], ["O", "1a", 0.2752, 0.2644, 0.098], ["O", "1a", 0.287, 0.7645, 0.0971], ["O", "1a", 0.3372, 0.0809, 0.5824], ["O", "1a", 0.3895, 0.3635, 0.4119], ["O", "1a", 0.3886, 0.0427, 0.9122], ["O", "1a", 0.4837, 0.8557, 0.4077], ["O", "1a", 0.5686, 0.3401, 0.7514], ["O", "1a", 0.6441, 0.84, 0.7543], ["O", "1a", 0.6802, 0.5479, 0.2782], ["O", "1a", 0.6973, 0.5858, 0.5755], ["O", "1a", 0.7744, 0.2676, 0.0978], ["O", "1a", 0.7858, 0.7655, 0.0991], ["O", "1a", 0.9228, 0.287, 0.4628], ["O", "1a", 0.9734, 0.5407, 0.9157], ["O", "1a", 0.9861, 0.7785, 0.452]], "relaxed_in": "r²SCAN", "starting_structure": "a guess, made by putting other elements into another crystal's structure, and relaxing or resizing it with learned potentials"}, "values": {"host_band_gap_eV": 3.75, "stable_charges": null, "transition_levels": [{"charges": "+1/0", "above_valence_band_eV": 0.7, "below_conduction_band_eV": 3.05}, {"charges": "0/-1", "above_valence_band_eV": null, "below_conduction_band_eV": null}, {"charges": "-1/-3", "above_valence_band_eV": null, "below_conduction_band_eV": null}], "formation_energy_with_fermi_level_at_valence_band_top_eV": {"+2": 3.89, "+1": 3.7, "0": 4.4, "-1": null, "-3": 7.41}, "formation_energy_with_fermi_level_in_mid_gap_eV": 1.79, "growth_for_these_energies": {"favours_the_defect": "most", "chemical_potentials_from_elements_at_0_K_eV": {"Bi": -1.75}, "in_equilibrium_with": ["O₂ gas at 1000 K and 1 bar", "solid Bi₆Te₂O₁₅", "solid Bi₂Ti₄O₁₁ from the Materials Project"]}, "opposite_growth": {"chemical_potentials_from_elements_at_0_K_eV": {"Bi": -1.23}, "in_equilibrium_with": ["solid Bi₆Te₂O₁₅", "solid Bi₄Ti₃O₁₂ from the Materials Project", "solid Bi₂O₂(TeO₃) from the Materials Project"], "adds_to_formation_energy_eV": 0.53}, "unpaired_electrons": {"+1": 0, "0": 1, "-1": 0, "-3": 0}}, "ground_state": {"method": "r²SCAN", "program": "our DFT code", "energy_above_hull_meV_per_atom": 0, "magnetic_order": "none"}, "notes_on_the_results": {"notes": ["Charges from +3 to −3 were calculated, in a supercell of 112 atoms whose images lie 10.8 Å apart. There, at one mean-value k-point, away from Γ, VASP relaxed 68 defect structures with PBEsol, and then, with r²SCAN, the best at each charge that the defect held. A relaxation stops, often at its first step in the second functional, once it is predicted to gain under 4 meV more in the first or 8 meV in the second, and that gain is counted. One that runs out of steps may have up to 50 meV left. The size correction (after Kumagai and Oba) uses a static permittivity of 50 to 73 by axis. Of three sites it is on the one that is lowest at a charge of −3, by 0.63 and 0.75 eV in PBEsol. Its other charges were started only there, and on another site its levels may differ. Of the six sites that Bi has, only three were calculated.", "Aligned by the mean electrostatic potential, HSE06's valence-band top lies 0.53 eV below r²SCAN's, and its conduction-band bottom 0.39 eV above r²SCAN's, whose gap is 2.83 eV with the supercell's settings. These values leave out spin–orbit coupling, which narrows the ground state's gap by 0.03 eV. Unless it is said below, a deep level stays put while those edges move, so its depth changes by that edge's shift.", "At a charge of −3, its 6 nearest O (at first 2.22 to 2.61 Å away) move about 0.15 Å outwards. At a charge of 0, with one unpaired electron and 78% of the atoms' spin on two O, one O atom nearby moves 1.3 Å, and then has 1 O at 1.37 Å. At a charge of +1, one O atom nearby moves 1.9 Å, and then has 2 O at 1.48 Å.", "The following capture's numbers are only for information, and aren't settled, since the energy of one of its two charges isn't. At a charge of 0 the defect can capture an electron from the conduction-band bottom, which frees 2.59 eV. The atoms then move, by 3.3 amu^½ Å in mass-weighted distance, and give 0.99 eV to phonons, so the emission peaks at 1.60 eV. Of that relaxation, 0.25 eV is the correction for the cell's size, mostly for the ions' polarisation beyond it. The motion and its forces are only those within the cell. By the forces that set off that motion, the phonons' mean energy is 75 meV, and so the Huang–Rhys factor is 13. That makes the band 0.64 eV wide at half its height in the cold, and 0.68 eV at 300 K. The two states' parabolas cross 0.65 eV up, which is the classical barrier to capture without light. Any error in HSE06's gap passes into these energies. This capture is at the level (0/−1), 1.15 eV above the valence-band top and 2.59 eV below the conduction-band bottom. That isn't among the levels above, since the state at a charge of −1 misses being stable by 0.15 eV where it comes nearest. In that state, one O atom nearby moves 1.3 Å, and then has 1 O at 1.48 Å.", "These further numbers aren't settled. A state at a charge of +3 isn't counted, since this method can't put a further, loosely held hole on the same footing as the trapped first one. If it is counted, then by r²SCAN's own states, at +3, +2, +1, 0, −1, −2 and −3, without the trapped one, (+3/+1) lies 0.12 eV above the valence-band top.", "The closed shell at a charge of −1 came out unstable beside a stable open one, from whose structure it wasn't started. So a lower form or spin of it may have been missed, and its energy and levels aren't settled.", "These numbers aren't settled, and are only for information. The charges that came out stable are +1, 0 and −3. With the Fermi level at the valence-band top, the formation energy came out at 5.56 eV at a charge of −1. Counted from the valence-band top, the runs put the level (0/−3) at 1.00 eV.", "With the Fermi level at the valence-band top, the formation energy is 6.63 eV at a charge of −2. By these runs that charge is never stable.", "O₂ is taken as no richer than at 1000 K and 1 bar, and all else is at 0 K. With the Fermi level less than 1.28 eV below the conduction-band bottom its energy is below zero, so it would form until it had pushed the Fermi level back.", "The remaining notes are on the crystal's structure and ground state.", "Without spin–orbit coupling, a wide gap in r²SCAN of an oxide of Bi is typically within about 10% of the measured edge of absorption."], "on_the_method": {"known_error": "This sort of defect wasn't checked systematically, but donors' levels deeper than 0.1 eV were 0.4 eV from measured ones on average, and anion vacancies' 0.6 eV; formation energies were 0.5 eV off for Schottky and Frenkel pairs, nearly all in halides, and a like calculation of neutral oxygen vacancies was 0.8 eV off."}}, "run_times": {"this_property": ["Our DFT code, r²SCAN single point (28 atoms, 30 k-points): 14 s on 16 vCPUs (AMD EPYC).", "Our DFT code, HSE06 single point with band energies (28 atoms, 30 k-points, bands at 5 k-points): 8.2 min on 16 vCPUs (AMD EPYC).", "Our DFT code, r²SCAN single point with band energies (28 atoms, 60 k-points, bands at 4 k-points): 24 s on 16 vCPUs (AMD EPYC).", "Our DFT code, r²SCAN DFPT Γ-point phonons, permittivity and Born charges with their ground state (28 atoms, 40 k-points, further k-points of its own for the field's response): 3.9 min on 16 vCPUs (AMD EPYC).", "Our DFT code, r²SCAN DFPT Γ-point phonons with their ground state (28 atoms, 168 k-points): 23 min on 16 vCPUs (AMD EPYC).", "pydefect, finite-size charge corrections, 85 runs: 2 to 5 s each on 4 vCPUs, summing to 3.7 min.", "Its runs, timed or not, include those on the perfect crystal, and any on an element, but not those behind its hull of competing phases."]}}